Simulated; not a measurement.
{"formula": "CaAgO2", "space_group": "Pmma", "property": "optical response and colour of a metal", "method": {"name": "r²SCAN", "program": "dft", "known_error": "In our tests on 21 metals, its reflectance near 633 nm missed the measured one by 4 percentage points in the median, but by 19 to 28 in copper, TiN and AuAl₂, and in an earlier test by 38 in VN."}, "notes": ["The spectrum is that of independent particles, without local fields or spin–orbit coupling. The free electrons' damping isn't calculated, but taken as 0.1 eV. The transitions between bands are smeared by 0.1 eV, and their lifetimes, which would smooth peaks and dips, are left out.", "A reflectance is a flat surface's at normal incidence, and the colour is that of its mirror reflection in daylight. They and ε are means over polarisations. The film is free-standing and has that mean ε, and the sunlight is AM1.5G. The sphere is far smaller than the wavelength, and a value for a range is a mean over photon energy.", "The lowest plasmon is taken as the first energy at which ε₁ rises through zero with an ε₂ under 2, or under 5 if that zero is sharp. The strongest peak of energy loss can lie far higher."], "caution": "Some of these results are doubtful; see the notes after them.", "values": {"unscreened_plasma_energy_of_free_electrons_eV": 3.68, "least_unscreened_plasma_energy_over_polarisations_eV": 1.31, "polarisation_of_plasmon_and_onset": "along b", "lowest_plasmon_eV": 3.25, "interband_onset_eV": null, "width_of_clear_window_above_plasmon_eV": 0.0, "reflectance_percent": {"450 nm": 36, "550 nm": 42, "633 nm": 50, "650 nm": 50}, "permittivity_at_633_nm": {"ε1": 2.2, "ε2": 9.8}, "interband_ε2": {"0.5 eV": 1.7, "0.75 eV": 0.44, "1 eV": 0.08, "1.25 eV": 0.02, "1.5 eV": 1.5, "2 eV": 9.4, "3 eV": 1.7, "5 eV": 2.0}, "colour_CIELAB": {"L*": 72, "a*": 5, "b*": 11, "C*": 12}, "sunlight_absorbed_by_an_opaque_piece_percent": 57, "daylight_through_a_10_nm_film_percent": 54, "width_of_hyperbolic_range_eV": 1.21, "absorption_of_a_small_sphere_in_water_um2_per_um3": {"400 to 700 nm": 41, "700 to 1350 nm": 3.6}, "mean_interband_ε2_from_800_to_2500_nm": 0.51}, "structure": {"cell": {"a": 6.863, "b": 4.54, "c": 3.414}, "sites": [["Ag", "2a", 0, 0, 0], ["Ca", "2f", 0.25, 0.5, 0.4976], ["O", "2b", 0, 0.5, 0], ["O", "2e", 0.25, 0, 0.3599]], "relaxed_in": "r²SCAN", "starting_structure": "a calculated one from the Alexandria database"}, "ground_state": {"method": "r²SCAN", "program": "dft", "energy_above_hull_meV_per_atom": 7, "magnetic_order": "none"}, "notes_on_the_results": {"notes": ["The free electrons' plasma energy is 3.68 eV (1.7 along a, 6.0 along b and 1.3 along c). The plasmon is given for light polarised along b, where the crystal conducts best. With the transitions between bands, the lowest plasmon lies at 3.25 eV, where that polarisation's ε₁ rises through zero and ε₂, with the free electrons' part, is 1.3. By axis, the lowest plasmons are: 3.10 eV (a zero at 0.63 eV is too damped) along a, 3.25 eV along b and none under 8 eV (a zero at 0.52 eV is too damped) along c.", "Up to 8 eV, the mean ε₂ of the transitions between bands has local peaks of 9.7 at 2.0 eV and 3.1 at 6.8 eV. For light polarised along b, the ε₂ of the transitions between bands is already over 1 at 0.3 eV, the lowest energy that is looked at, so no onset is given. But it falls under 1 higher up. Counting only energies below 5 eV, it stays there longest from 0.34 eV, and that stretch ends at 1.54 eV. It is over 1 at the plasmon, so no clear window, in which it would stay under 1, opens there.", "At 633 nm, by axis, ε is 6.9 + 16i along a, −4.8 + 3.1i along b and 4.5 + 11i along c. Depending on the polarisation, it reflects 45% along a, 67% along b and 38% along c, a contrast of 29 points.", "Between 0.5 and 5 eV, a small sphere of it in water absorbs with its most prominent peak at 2.69 eV, where its cross-section for each volume is 58 μm² per μm³ and ε is −2.4 + 1.9i for the polarisation that absorbs most. The sphere's plasmon needs ε₁ near −3.5 and a small ε₂.", "From 0.61 eV to 1.82 eV the crystal is hyperbolic: ε₁ is negative for one polarisation and positive for another, and in both larger in size than ε₂. The loss matters least at 1.28 eV, where ε is 9.3 + 0.18i along a, −17 + 1.7i along b and 7.3 + 0.11i along c. Its lower end is set by the positive ε₁, and just beyond it ε is 1.5 + 1.6i along c. Its upper end is set by the positive ε₁, and just beyond it ε is 9.1 + 9.2i along c.", "r²SCAN puts the filled d bands of Ag too high, so any transitions from them begin too low, in a true metal by some tenths of an eV. Its free electrons move almost only along one direction. Such a metal often opens a gap by a Peierls distortion, which needs a larger cell or less symmetry than the relaxation allows.", "The remaining notes are on the crystal's structure and ground state.", "The crystal lies 7 meV per atom above another structure of this formula, one built by analogy with a form of SrAgO₂, in space group C2/m.", "By the formula's charges, there are holes on its Ag or its anions, which r²SCAN may spread too far. So the real crystal may have moments or a gap, as most other salts with such holes do in our calculations."]}, "run_times": {"this_property": ["r²SCAN single point with independent-particle optics (8 atoms, 600 k-points, 300-point k-mesh for the optics, 86 bands, k·p interpolation between the k-points): 49 s on 4 vCPUs (AMD EPYC)."]}}